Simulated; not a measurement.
{"formula": "Ru", "space_group": "P6_3/mmc", "property": "relaxed structure and ground state", "method": {"name": "PBEsol", "program": "dft", "in_general": "The crystal is relaxed with density functional theory in a plane-wave PAW code, using PBEsol, a GGA functional, with spin. DFT starts from a learned potential's guess (PET-MAD or PET-OMat) where that lies near the starting structure, and from the starting structure too where the guess goes far. A few collinear magnetic orders are tried wherever a moment survives, and the relaxation keeps the starting symmetry unless such an order lowers it. All this is at 0 K, for perfectly ordered crystals, without zero-point energy, spin–orbit coupling, a Hubbard U or long-range dispersion forces."}, "structure": {"cell": {"a": 2.691, "c": 4.248}, "sites": [["Ru", "2c", "1/3", "2/3", 0.25]], "relaxed_in": "PBEsol", "starting_structure": "a measured one from the Crystallography Open Database", "before_relaxation": {"space_group": "P6_3/mmc", "cell": {"a": 2.706, "c": 4.282}, "sites": [["Ru", "2c", "1/3", "2/3", 0.25]]}}, "values": {"volume_Å3_per_atom": 13.32, "density_g_per_cm3": 12.6, "formation_energy_eV_per_atom": 0.0, "band_gap_eV": 0.0, "magnetic_order": "none"}, "measured": ["Measured at an unlisted temperature: a = 2.706 Å and c = 4.282 Å (Zapiski Vserossijskogo Mineralogicheskogo Obshchestva 127, 41, 1998; COD 9017842). The relaxed volume is 1.9% smaller."], "notes_on_the_results": {"notes": ["Relaxed Ru: space group P6_3/mmc, 2 atoms in the primitive cell, 13.32 Å³ per atom, 12.60 g/cm³", "Neighbours: Ru has 12 Ru (6 at 2.63 and 6 at 2.69 Å) [anticuboctahedron].", "Formation energy: 0.000 eV per atom, from hcp Ru (space group P6_3/mmc).", "Magnetism: no moments. No lower state came from starting with parallel spins.", "Band gap (PBEsol): none, so it is a metal. The density of states at the Fermi level, averaged over about 0.1 eV, is 0.78 per eV per atom."]}, "run_times": {"this_calculation": ["PBEsol single point, 3 runs (2 atoms): from 1 s (2,560 k-points, light settings) to 3 s (2,560 k-points, spin-polarised, light settings) on 4 vCPUs, summing to 6 s.", "PBEsol relaxation, 2 runs (2 atoms): 7 s (3,888 k-points, 5 steps) and 16 s (10,000 k-points, 4 steps) on 4 vCPUs.", "PBEsol single point with band energies (2 atoms, 2,025 k-points, bands at 549 k-points): 3 s on 4 vCPUs (AMD EPYC).", "Together these used 2.1 vCPU-minutes."]}}